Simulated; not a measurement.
{"material": "amorphous SiO₂/largely crystalline HfO₂ with an oxide layer of 50% Nb and 50% Tm, at 10.9×10¹⁴ cations/cm²", "family": "thinner and thicker dipole layers between amorphous silica and largely crystalline hafnia", "design": {"dopant": "Nb", "codopant": "Tm", "share": 50, "cations": 12}, "added_cations_1e14_per_cm2": {"Nb": 5.44, "Tm": 5.44}, "method": "Learned potentials made this structure. NEP89 quenched the two films, and PET-MAD relaxed them, and then, with every mass set to 25 u, melted the middle of the stack at 5000 K, held it at 3200 K for 4.5 ps, cooled it to 1400 K in 9 ps and then to 100 K, and relaxed it. r²SCAN in our DFT code at 500 eV (PAW, Γ point, dipole correction) then relaxed it for up to 12 steps, towards 0.12 eV/Å. Atoms tagged 0 stayed where the potentials put them, and those tagged 2 moved as one body. The undoped stacks' and crystalline oxides' values were calculated beforehand in our DFT code, with the same PAW files. A threshold shift is the vacuum step of a blank, which is the same stack with a layer of HfO₂, less this stack's. The learned potential is poor for open 4f shells, so it melted Lu in place of Tm, and only the DFT relaxation tells the two apart. There Tm is trivalent, with its 4f electrons held in the core, so their levels are left out of the gap. The blank's layer has as many cations as this one. What HSE06 adds to the blank is taken from a blank with eight. No cell was tested for whether bonds still join the silica to the hafnia.", "check_against_measurements": "At this dose the method failed its check. With La, Al and Y, mean shifts from the blank were 0.37 V off, where predicting no shift gives 0.29, though the three came out in the measured order. From the stack with no layer, which wasn't the check's zero, they were 0.20 V off. The measured values were interpolated or scaled from other doses, and the other elements and quantities are unchecked at this one. No measured shift was compared for Nb. No measured shift was compared for Tm.", "limits": "There is no silicon channel, gate metal or fixed charge, and the layer was put at the interface by hand. The potentials have no explicit long-range electrostatics. PET-MAD's energies favour large dipoles more than r²SCAN's do, so it probably exaggerates differences between layers. The slab's free faces can set its gap. The melt's height is fixed by an assumed volume for each oxide, which the added thickness mostly repeats.", "note": "This is one small glass. Its step scatters from glass to glass by 0.6 to 1.2 V, depending on the layer, so only the mean of many is a prediction. A state's shares are as our DFT code divides it among the atoms, and another division would give other shares.", "caution": "Some of these results are doubtful; see the notes after them.", "zero_of_the_shifts": "The blank only adds HfO₂ to HfO₂, which should shift nothing, yet its vacuum step lies 0.41 ± 0.05 V from that of the stack with no layer, for an unknown cause. So the zero of these shifts is unsure by about that much, and those from the blank were mostly more negative than the measured ones. This layer's mean shift is negative from the blank and positive from the stack with no layer, so the calculation doesn't show which way it moves a threshold.", "threshold_shift_of_all_cells_V": {"mean": -0.107, "standard_error": 0.078, "cells": 128, "mean_from_the_stack_with_no_layer": 0.303}, "r2SCAN": {"vacuum_step_hafnia_less_silica_eV": -0.97, "slab_gap_eV": 3.223, "highest_filled_state_shares": {"O": 0.95, "Si": 0.02, "Hf": 0.01, "Tm": 0.02, "Nb": 0.01}, "lowest_empty_state_shares": {"O": 0.3, "Si": 0.0, "Hf": 0.03, "Tm": 0.01, "Nb": 0.66}, "threshold_shift_V": -0.595, "largest_force_left_eV_per_angstrom": 0.084, "dopants": {"Nb": {"effective_coordination_number": 4.93, "oxygen_bond_angstrom": 1.947, "share_of_its_oxygens_on_Si": 0.27, "share_of_its_oxygens_on_Hf": 0.35}, "Tm": {"effective_coordination_number": 5.76, "oxygen_bond_angstrom": 2.241, "share_of_its_oxygens_on_Si": 0.48, "share_of_its_oxygens_on_Hf": 0.27}}, "Si_O_Si_bridges": 41, "oxygens_on_one_Si": 15, "O_O_bonds": 0}, "structure_from_the_learned_potentials": {"cell_angstrom": [10.5, 10.5, 31.0], "elements": "O O O O O O Si O O O O O Si Si O O Si O O Si O O Si Si O O O Si O Si Si O O O O O Si O O O Si O O Si Si Si O Si Si Si Si Si O O Si Si O O O O O Si O O Si O O O O O O O Hf O Hf Hf O Hf Hf Hf O Hf O O O O O O O Hf Hf O Hf Hf O O O O Hf O O O Hf O O O O Hf O O O O O Hf O O O Hf Hf Hf O Hf O O O Hf Hf O O O O O O O O O O Hf Hf O O O Hf O O O Tm O Nb O Tm Tm O Nb O Tm Nb O O O Nb O O Tm O O O Nb O Nb O O O O O O O Tm O O", "tags": "110111010000111101000011111101010110011010100010111110011111100110000001211121212222122121212111212211212112111221112111122221221122122221211122111111111111111111111111111111111111", "positions_angstrom": [[8.001, 2.668, 12.68], [1.903, 8.235, 12.029], [5.738, 10.232, 6.357], [6.831, 7.839, 13.44], [6.919, 9.959, 19.993], [5.95, 1.215, 13.148], [6.43, 6.566, 7.586], [8.196, 4.827, 11.572], [1.25, 0.537, 7.47], [0.655, 1.933, 5.35], [3.642, 8.702, 6.796], [6.142, 5.999, 9.107], [2.538, 7.384, 13.242], [4.852, 6.363, 10.057], [10.085, 1.349, 9.171], [5.325, 9.516, 12.057], [0.728, 7.141, 7.987], [2.229, 1.797, 9.54], [9.621, 7.134, 5.44], [8.644, 1.46, 8.325], [10.139, 5.967, 7.744], [3.02, 0.403, 5.678], [2.888, 4.639, 11.826], [9.99, 0.052, 12.22], [5.466, 7.061, 11.357], [7.922, 1.387, 14.98], [2.056, 10.07, 15.942], [7.642, 4.298, 12.97], [0.461, 9.756, 5.245], [5.437, 8.032, 12.632], [0.999, 1.764, 8.507], [3.89, 5.156, 10.612], [2.16, 6.698, 7.334], [0.974, 7.54, 9.564], [3.593, 3.641, 12.964], [4.944, 6.432, 6.871], [1.363, 0.512, 5.854], [7.947, 2.486, 9.342], [8.38, 0.1, 12.617], [7.773, 0.113, 8.099], [3.312, 0.55, 9.651], [8.379, 9.39, 5.928], [5.092, 9.943, 17.984], [7.14, 9.61, 6.985], [4.124, 10.233, 6.735], [3.674, 7.267, 7.506], [1.183, 2.364, 14.539], [10.28, 2.947, 6.335], [7.555, 7.925, 14.894], [8.788, 1.354, 16.378], [1.267, 8.744, 10.634], [7.549, 1.267, 13.393], [8.734, 4.656, 14.147], [0.056, 8.493, 7.391], [9.87, 8.713, 5.938], [4.716, 0.48, 12.334], [10.412, 1.57, 11.798], [10.37, 9.512, 11.003], [2.419, 5.874, 12.754], [4.097, 7.753, 13.513], [6.131, 4.462, 13.517], [9.252, 5.818, 6.388], [8.962, 2.128, 6.873], [3.36, 0.632, 13.136], [9.073, 5.894, 15.09], [9.746, 4.379, 5.744], [3.961, 7.389, 9.101], [6.796, 8.162, 7.649], [7.65, 5.815, 6.793], [4.055, 0.388, 8.228], [0.745, 3.134, 7.65], [2.386, 9.771, 10.022], [5.153, 6.654, 24.225], [9.245, 7.373, 14.39], [5.085, 0.477, 20.022], [8.574, 5.706, 20.347], [5.152, 2.77, 25.698], [6.83, 8.409, 21.631], [3.403, 4.066, 25.328], [10.309, 4.263, 17.752], [1.653, 2.771, 25.701], [6.904, 9.317, 25.326], [10.403, 0.287, 23.94], [6.903, 2.816, 23.744], [1.501, 10.499, 18.454], [5.155, 8.022, 25.696], [5.153, 10.462, 25.75], [10.486, 1.617, 20.167], [3.401, 2.815, 23.743], [1.658, 5.67, 20.361], [3.403, 9.317, 25.326], [3.423, 1.141, 17.187], [6.901, 4.066, 25.328], [10.447, 3.062, 21.612], [1.689, 9.482, 21.757], [1.631, 4.23, 21.867], [3.403, 0.288, 23.936], [10.336, 9.68, 20.15], [8.651, 6.652, 24.226], [10.406, 8.067, 23.74], [1.638, 1.638, 22.084], [3.379, 6.885, 20.126], [10.403, 9.314, 25.327], [8.9, 2.846, 17.048], [3.404, 5.539, 23.939], [10.384, 6.829, 20.142], [5.23, 1.653, 21.798], [1.652, 6.652, 24.224], [5.081, 9.486, 21.652], [1.689, 5.467, 17.957], [8.754, 4.216, 21.752], [8.653, 8.021, 25.697], [8.652, 10.463, 25.755], [6.946, 3.042, 21.607], [1.282, 2.783, 17.459], [5.075, 4.175, 21.858], [10.404, 2.814, 23.746], [8.695, 0.434, 20.465], [10.334, 8.238, 21.63], [3.363, 3.015, 21.612], [8.681, 1.65, 22.132], [5.154, 1.403, 24.226], [3.404, 8.066, 23.741], [1.653, 5.212, 25.751], [5.152, 5.212, 25.753], [5.104, 5.618, 20.41], [1.653, 1.402, 24.228], [8.654, 2.772, 25.701], [10.272, 0.729, 16.174], [5.076, 6.968, 22.104], [8.649, 5.212, 25.754], [6.902, 5.538, 23.938], [1.637, 6.945, 22.048], [6.906, 8.067, 23.74], [1.652, 8.021, 25.695], [6.905, 0.29, 23.938], [1.654, 10.462, 25.754], [3.433, 8.284, 21.587], [10.402, 4.066, 25.33], [6.854, 6.91, 20.306], [8.691, 6.947, 22.092], [5.298, 2.184, 18.84], [8.655, 1.404, 24.229], [10.401, 5.539, 23.94], [7.604, 2.081, 19.93], [8.581, 9.452, 21.893], [6.952, 3.456, 18.216], [3.419, 7.83, 17.176], [1.519, 0.34, 20.393], [1.594, 3.804, 11.361], [3.588, 3.192, 18.126], [9.224, 3.148, 10.828], [0.35, 10.169, 13.504], [6.811, 9.381, 17.258], [7.955, 0.497, 17.514], [0.035, 9.134, 15.25], [4.584, 4.102, 14.79], [7.106, 7.842, 18.029], [6.04, 8.398, 15.754], [6.844, 4.46, 20.164], [1.703, 1.568, 16.06], [4.361, 1.006, 10.793], [0.708, 7.955, 17.071], [5.604, 6.366, 16.756], [5.885, 4.035, 16.184], [5.137, 5.134, 18.384], [8.569, 5.077, 18.369], [1.944, 6.809, 16.58], [7.579, 6.402, 15.707], [3.056, 9.852, 17.636], [1.711, 7.498, 14.666], [3.353, 9.692, 19.814], [10.304, 5.497, 16.071], [3.063, 1.689, 20.034], [3.906, 5.707, 15.467], [3.291, 4.324, 20.006], [0.11, 4.284, 19.815], [1.891, 2.047, 12.607], [8.285, 9.177, 15.695], [3.382, 3.012, 15.717]]}, "structure_after_r2SCAN": {"cell_angstrom": [10.5, 10.5, 31.0], "elements": "O O O O O O Si O O O O O Si Si O O Si O O Si O O Si Si O O O Si O Si Si O O O O O Si O O O Si O O Si Si Si O Si Si Si Si Si O O Si Si O O O O O Si O O Si O O O O O O O Hf O Hf Hf O Hf Hf Hf O Hf O O O O O O O Hf Hf O Hf Hf O O O O Hf O O O Hf O O O O Hf O O O O O Hf O O O Hf Hf Hf O Hf O O O Hf Hf O O O O O O O O O O Hf Hf O O O Hf O O O Tm O Nb O Tm Tm O Nb O Tm Nb O O O Nb O O Tm O O O Nb O Nb O O O O O O O Tm O O", "tags": "110111010000111101000011111101010110011010100010111110011111100110000001211121212222122121212111212211212112111221112111122221221122122221211122111111111111111111111111111111111111", "positions_angstrom": [[7.948, 2.657, 12.594], [1.865, 8.261, 11.96], [5.738, 10.232, 6.357], [6.759, 7.881, 13.317], [6.789, 9.883, 19.508], [5.901, 1.179, 13.08], [6.43, 6.566, 7.586], [8.17, 4.834, 11.459], [1.25, 0.537, 7.47], [0.655, 1.933, 5.35], [3.642, 8.702, 6.796], [6.142, 5.999, 9.107], [2.493, 7.35, 13.117], [4.81, 6.302, 10.006], [10.09, 1.321, 9.14], [5.209, 9.484, 11.93], [0.728, 7.141, 7.987], [2.216, 1.797, 9.554], [9.621, 7.134, 5.44], [8.644, 1.46, 8.325], [10.139, 5.967, 7.744], [3.02, 0.403, 5.678], [2.776, 4.61, 11.596], [9.908, 0.016, 12.099], [5.324, 6.955, 11.366], [7.835, 1.281, 14.884], [2.019, 9.982, 15.619], [7.558, 4.28, 12.815], [0.461, 9.756, 5.245], [5.343, 8.021, 12.556], [0.999, 1.764, 8.507], [3.81, 5.067, 10.393], [2.16, 6.698, 7.334], [0.971, 7.501, 9.556], [3.479, 3.56, 12.669], [4.944, 6.432, 6.871], [1.363, 0.512, 5.854], [7.982, 2.511, 9.332], [8.301, 0.081, 12.478], [7.773, 0.113, 8.099], [3.289, 0.537, 9.628], [8.379, 9.39, 5.928], [4.987, 9.878, 17.676], [7.14, 9.61, 6.985], [4.124, 10.233, 6.735], [3.674, 7.267, 7.506], [1.105, 2.29, 14.217], [10.28, 2.947, 6.335], [7.458, 7.961, 14.784], [8.792, 1.262, 16.218], [1.216, 8.746, 10.575], [7.503, 1.247, 13.284], [8.604, 4.644, 14.026], [0.056, 8.493, 7.391], [9.87, 8.713, 5.938], [4.655, 0.445, 12.315], [10.354, 1.528, 11.705], [10.3, 9.495, 10.866], [2.445, 5.869, 12.539], [4.019, 7.778, 13.475], [6.022, 4.458, 13.272], [9.252, 5.818, 6.388], [8.962, 2.128, 6.873], [3.323, 0.605, 13.154], [8.948, 5.909, 14.925], [9.746, 4.379, 5.744], [3.961, 7.389, 9.101], [6.796, 8.162, 7.649], [7.65, 5.815, 6.793], [4.055, 0.388, 8.228], [0.745, 3.134, 7.65], [2.341, 9.776, 9.975], [5.018, 6.6, 23.85], [9.138, 7.382, 14.236], [4.914, 0.43, 19.661], [8.43, 5.654, 20.014], [5.018, 2.716, 25.324], [6.706, 8.354, 21.268], [3.268, 4.012, 24.954], [10.23, 4.196, 17.468], [1.518, 2.716, 25.326], [6.769, 9.263, 24.951], [10.268, 0.233, 23.565], [6.768, 2.762, 23.369], [1.417, 10.499, 18.074], [5.02, 7.968, 25.321], [5.018, 10.408, 25.376], [10.367, 1.566, 19.769], [3.266, 2.761, 23.369], [1.538, 5.597, 20.05], [3.268, 9.262, 24.951], [3.37, 1.078, 16.874], [6.766, 4.012, 24.954], [10.309, 2.988, 21.248], [1.557, 9.426, 21.377], [1.506, 4.161, 21.542], [3.268, 0.234, 23.562], [10.228, 9.615, 19.74], [8.516, 6.598, 23.852], [10.272, 8.012, 23.365], [1.499, 1.571, 21.703], [3.245, 6.823, 19.777], [10.268, 9.26, 24.952], [8.851, 2.781, 16.805], [3.269, 5.484, 23.564], [10.259, 6.758, 19.8], [5.106, 1.586, 21.452], [1.518, 6.598, 23.849], [4.969, 9.431, 21.262], [1.632, 5.357, 17.693], [8.632, 4.167, 21.406], [8.518, 7.967, 25.322], [8.518, 10.409, 25.38], [6.827, 2.974, 21.25], [1.203, 2.73, 17.118], [4.945, 4.107, 21.534], [10.269, 2.76, 23.372], [8.577, 0.395, 19.992], [10.205, 8.197, 21.242], [3.238, 2.946, 21.26], [8.561, 1.58, 21.741], [5.019, 1.349, 23.851], [3.269, 8.011, 23.367], [1.518, 5.158, 25.377], [5.018, 5.158, 25.378], [4.968, 5.544, 20.093], [1.518, 1.348, 23.853], [8.519, 2.717, 25.326], [10.258, 0.67, 15.924], [4.932, 6.913, 21.747], [8.514, 5.158, 25.38], [6.767, 5.484, 23.564], [1.51, 6.898, 21.69], [6.772, 8.012, 23.366], [1.518, 7.966, 25.32], [6.77, 0.236, 23.563], [1.519, 10.407, 25.379], [3.302, 8.233, 21.216], [10.267, 4.012, 24.955], [6.702, 6.846, 19.978], [8.551, 6.917, 21.728], [5.207, 2.142, 18.525], [8.52, 1.349, 23.854], [10.266, 5.484, 23.566], [7.512, 2.07, 19.566], [8.442, 9.412, 21.437], [6.856, 3.437, 17.883], [3.447, 7.732, 16.89], [1.385, 0.278, 19.994], [1.41, 3.853, 11.162], [3.508, 3.158, 17.781], [9.333, 3.224, 10.768], [0.256, 10.062, 13.356], [6.827, 9.364, 17.213], [8.109, 0.414, 17.468], [-0.019, 9.054, 15.116], [4.489, 4.043, 14.522], [7.117, 7.756, 17.803], [5.993, 8.46, 15.624], [6.71, 4.415, 19.844], [1.666, 1.516, 15.734], [4.266, 1.036, 10.809], [0.789, 7.943, 16.95], [5.431, 6.445, 16.509], [5.75, 3.869, 15.894], [5.042, 5.079, 18.056], [8.473, 5.012, 18.059], [1.922, 6.723, 16.369], [7.454, 6.403, 15.532], [2.992, 9.773, 17.284], [1.598, 7.384, 14.49], [3.213, 9.619, 19.452], [10.206, 5.525, 15.878], [2.967, 1.619, 19.68], [3.801, 5.637, 15.235], [3.182, 4.262, 19.684], [0.006, 4.211, 19.501], [1.907, 1.967, 12.316], [8.247, 9.16, 15.618], [3.256, 2.96, 15.417]]}, "notes_on_the_results": {"known_limit": "Where our DFT code holds a lanthanide's 4f shell in the core, it uses pslibrary's PAW files with an added f projector. That projector was set by agreement with VASP, so a repeat in VASP isn't wholly independent. "}, "run_times": ["melt and quench of 2 cells with the learned potential PET-MAD, 64 runs (180 atoms): 2,581 to 5,042 s each on 4 vCPUs (AMD EPYC, Intel Xeon).", "r²SCAN relaxation in our DFT code, 128 runs (180 atoms): 157 to 736 s each on 16 vCPUs (AMD EPYC, Intel Xeon).", "HSE06 single point in our DFT code, 4 runs (180 atoms): 952 to 1,019 s each on 16 vCPUs (AMD EPYC)."]}